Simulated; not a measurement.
{"formula": "CsErZnTe3", "space_group": "Cmcm", "property": "relaxed structure and ground state", "method": {"name": "AM05", "program": "VASP 6.6.1", "in_general": "The crystal is relaxed with density functional theory in VASP, a plane-wave PAW code, using AM05, a GGA functional, with spin. DFT starts from a learned potential's guess (PET-MAD or PET-OMat) where that lies near the starting structure, and from the starting structure too where the guess goes far. A few collinear magnetic orders are tried wherever a moment survives, and the relaxation keeps the starting symmetry unless such an order lowers it. All this is at 0 K, for perfectly ordered crystals, without zero-point energy, spin–orbit coupling, a Hubbard U or long-range dispersion forces. VASP gives the energies, forces and stresses, and our own optimiser moves the atoms and the cell, with the stress corrected for the finite cutoff.", "caveats": ["Holding 4f in the core can leave false steps in formation energy against La and Lu, which keep it in the valence. We haven't measured them in AM05. A frozen 4f shell overstates the lanthanides' contraction. In our r²SCAN tests against measured cells, insulators' volumes were typically 2% too large with Pr or Nd and 1 to 2% too small with Dy to Tm, against 0.5% too large with Y, La or Lu.", "Spin–orbit coupling, which is left out, may narrow this gap. In our tests on 257 tellurides, pooled over methods from PBE and r²SCAN to hybrids and G₀W₀, it took 0.2 eV off the gap in the median, and up to 0.6.", "Our PAW files hold the 4f electrons of Er in the core, as those of a trivalent ion, so its 4f moments and levels are left out unless a method treats that shell by name."]}, "notes": ["Er is calculated as trivalent, with its 4f electrons held in the core, so their moment and levels are left out.", "Holding 4f in the core can leave false steps in formation energy against La and Lu, which keep it in the valence. We haven't measured them in AM05. A frozen 4f shell overstates the lanthanides' contraction. In our r²SCAN tests against measured cells, insulators' volumes were typically 2% too large with Pr or Nd and 1 to 2% too small with Dy to Tm, against 0.5% too large with Y, La or Lu."], "values": {"volume_Å3_per_atom": 35.71, "density_g_per_cm3": 5.8, "formation_energy_eV_per_atom": -1.059, "band_gap_eV": 1.31, "least_direct_gap_eV": 1.31, "magnetic_order_without_4f_moments": "none"}, "structure": {"cell": {"a": 4.343, "b": 17.195, "c": 11.477}, "sites": [["Cs", "4c", 0, 0.2509, 0.25], ["Er", "4a", 0, 0, 0], ["Zn", "4c", 0, 0.534, 0.25], ["Te", "4c", 0, 0.939, 0.25], ["Te", "8f", 0, 0.3828, 0.5579]], "relaxed_in": "AM05", "starting_structure": "a measured one from the Crystallography Open Database", "before_relaxation": {"space_group": "Cmcm", "cell": {"a": 4.36, "b": 16.706, "c": 11.534}, "sites": [["Cs", "4c", 0, 0.2552, 0.25], ["Er", "4a", 0, 0, 0], ["Zn", "4c", 0, 0.5398, 0.25], ["Te", "4c", 0, 0.9412, 0.25], ["Te", "8f", 0, 0.3779, 0.5552]]}}, "measured": ["Measured at 153 K: a = 4.360 Å, b = 16.706 Å and c = 11.534 Å (Yao et al., Inorganic Chemistry, 2004; COD 4312036). The relaxed volume is 2.0% larger. In the measured cell, the relaxed fractional coordinates put every atom within 0.10 Å of its measured place."], "notes_on_the_results": {"notes": ["Relaxed CsErZnTe₃: space group Cmcm, 12 atoms in the primitive cell, 35.71 Å³ per atom, 5.80 g/cm³", "Neighbours: Cs has 8 Te (4 at 3.85, 2 at 3.90 and 2 at 4.20 Å). Er has 6 Te (4 at 3.04 and 2 at 3.05 Å) [ErTe₆ octahedron]. Zn has 4 Te (2 at 2.63 and 2 at 2.72 Å) [ZnTe₄ tetrahedron, angles 106 to 114°]. Te1 has 2 Zn at 2.72 Å (106° apart), 2 Er at 3.05 Å and 2 Cs at 3.90 Å. Te2 has 1 Zn at 2.63 Å, 2 Er at 3.04 Å and 3 Cs (2 at 3.85 and 1 at 4.20 Å). The shortest Er–Zn distance is 3.65 Å.", "Formation energy: −1.059 eV per atom, from bcc Cs (space group Im-3m), hcp Er (space group P6_3/mmc), hcp Zn (space group P6_3/mmc) and trigonal Te (space group P3_121).", "Magnetism: no moments survive from a start with parallel spins. Er's 4f moment is left out, since its 4f electrons are held in the core.", "Band gap (AM05): 1.31 eV, direct, at Γ. Spin–orbit coupling, which is left out, may narrow this gap. In our tests on 257 tellurides, pooled over methods from PBE and r²SCAN to hybrids and G₀W₀, it took 0.2 eV off the gap in the median, and up to 0.6."]}, "run_times": {"this_calculation": ["VASP, AM05 single point (12 atoms, 20 k-points, spin-polarised, light settings): 88 s on 16 vCPUs (AMD EPYC).", "The learned potential PET-OMat, finite-difference Hessian to precondition DFT's relaxation, 2 runs (12 atoms): 10 to 15 s each on 4 vCPUs (Intel Xeon).", "VASP, AM05 relaxation, 2 runs (12 atoms): 3.3 min (20 k-points, 4 steps) and 3.7 min (81 k-points, 3 steps) on 16 vCPUs (AMD EPYC).", "VASP, AM05 single point with band energies (12 atoms, 24 k-points, bands at 52 k-points): 2.5 min on 16 vCPUs (AMD EPYC).", "Together these used 3.0 vCPU-hours."]}}